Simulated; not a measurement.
{"series": "N crossing amorphous conductors", "what_changes": "the host", "about": "These values are gathered from the members' own records, and the series may have further members that aren't given here. A pair of members is compared in the methods that have both. The methods disagree on it if two put it in opposite orders, each by more than any stated margin, and it's otherwise too close to tell if one is within that margin. Signs are counted likewise. A percentage is null where the mean size is within the margin. Agreement between methods doesn't show that they're right.", "quantities": [{"quantity": "the solution energy at a cell's lowest site, from the element's gas (or diamond, or α-boron), in eV", "methods_and_checks": [{"for": ["amorphous Al₆₀Ti₄₀", "amorphous Ir₄₅Ta₅₅", "amorphous MoN", "amorphous Mo₂C", "amorphous Ru₃₇Ta₃₇N₂₆", "amorphous Ru₅₀Ta₅₀", "amorphous Ru₇₀Ta₃₀", "amorphous Ru₇₂B₂₈", "amorphous Ru₈₀P₂₀", "amorphous TaC", "amorphous TaN", "amorphous Ta₂N", "amorphous Ta₃₆Si₁₄N₅₀", "amorphous Ta₄N", "amorphous Ta₄N₅", "amorphous Ta₅₀C₂₅N₂₅", "amorphous Ta₅₀N₃₂O₁₈", "amorphous Ta₅₀Si₂₀N₃₀", "amorphous Ta₇₅Si₂₅", "amorphous TiN", "amorphous TiSi", "amorphous Ti₃₅Al₁₅N₅₀", "amorphous Ti₃₅Si₂₂N₄₃", "amorphous Ti₃₇Al₂₇C₃₆", "amorphous Ti₄₂C₁₇N₄₁", "amorphous Ti₄₂Si₈N₅₀", "amorphous Ti₄₇N₃₃O₂₀", "amorphous WN", "amorphous WSi₂", "amorphous W₂C", "amorphous W₂N", "amorphous W₃₆Si₁₄N₅₀", "amorphous W₄N", "amorphous W₆₄B₂₀N₁₆"], "about": "Plane-wave PAW DFT in VASP 6.6.1, as means over periodic cells of 100 to 120 atoms that learned potentials quenched. The learned potential PET-MAD-S 1.6 mapped the guest's sites and hops. r²SCAN chose among them, and relaxed the lowest site and the highest saddle. PBEsol and RPBE are single points on those structures, scaled to their own volumes of the host, and may themselves prefer others. No value includes vibrations, and the search can miss a lower site or chain. Between the cells of one glass, the activation energy of diffusion has a standard deviation of about 15%. The solution energy's is 0.06 eV for H in alloys and 0.2 eV in nitrides and carbides (of a typical 0.4 eV), 0.2 to 0.3 eV for N, O and F (about 10%), 0.3 to 0.4 eV for B, C and Cl (35 to 50%), and 0.2, 0.45 and 0.7 eV for He, S and Ar (about 20%). Br's is 0.7 eV, as large as its typical value. A smaller difference between two hosts may be chance. This sort of case hasn't been checked against measurements. For H in metallic glasses, the same calculation mostly gave barriers that were too high, by 30 to 80%, and too low a D."}, {"for": ["amorphous Co₂₀Fe₆₀B₂₀", "amorphous Co₅₀Ti₅₀", "amorphous Co₅₅W₄₅", "amorphous Co₆₉W₁₄P₁₇"], "about": "Plane-wave PAW DFT in VASP 6.6.1, as means over periodic cells of 100 to 120 atoms that learned potentials quenched. The learned potential PET-OMat-S 1.0 mapped the guest's sites and hops. PBEsol chose among them, and relaxed the lowest site and the highest saddle. r²SCAN and RPBE are single points on those structures, scaled to their own volumes of the host, and may themselves prefer others. r²SCAN overstates this host's moments. No value includes vibrations, and the search can miss a lower site or chain. Between the cells of one glass, the activation energy of diffusion has a standard deviation of about 15%. The solution energy's is 0.06 eV for H in alloys and 0.2 eV in nitrides and carbides (of a typical 0.4 eV), 0.2 to 0.3 eV for N, O and F (about 10%), 0.3 to 0.4 eV for B, C and Cl (35 to 50%), and 0.2, 0.45 and 0.7 eV for He, S and Ar (about 20%). Br's is 0.7 eV, as large as its typical value. A smaller difference between two hosts may be chance. This sort of case hasn't been checked against measurements. For H in metallic glasses, the same calculation mostly gave barriers that were too high, by 30 to 80%, and too low a D."}, {"for": ["amorphous Ni₈₀P₂₀"], "about": "Plane-wave PAW DFT in VASP 6.6.1, as means over periodic cells of 100 to 120 atoms that learned potentials quenched. The learned potential PET-MAD-S 1.6 mapped the guest's sites and hops. PBEsol chose among them, and relaxed the lowest site and the highest saddle. r²SCAN and RPBE are single points on those structures, scaled to their own volumes of the host, and may themselves prefer others. r²SCAN overstates this host's moments. No value includes vibrations, and the search can miss a lower site or chain. Between the cells of one glass, the activation energy of diffusion has a standard deviation of about 15%. The solution energy's is 0.06 eV for H in alloys and 0.2 eV in nitrides and carbides (of a typical 0.4 eV), 0.2 to 0.3 eV for N, O and F (about 10%), 0.3 to 0.4 eV for B, C and Cl (35 to 50%), and 0.2, 0.45 and 0.7 eV for He, S and Ar (about 20%). Br's is 0.7 eV, as large as its typical value. A smaller difference between two hosts may be chance. This sort of case hasn't been checked against measurements. For H in metallic glasses, the same calculation mostly gave barriers that were too high, by 30 to 80%, and too low a D."}], "members": [{"member": "amorphous Al₆₀Ti₄₀", "r²SCAN": -2.97, "PBEsol": -3.12, "RPBE": -2.31}, {"member": "amorphous Co₂₀Fe₆₀B₂₀"}, {"member": "amorphous Co₅₀Ti₅₀"}, {"member": "amorphous Co₅₅W₄₅"}, {"member": "amorphous Co₆₉W₁₄P₁₇"}, {"member": "amorphous Ir₄₅Ta₅₅", "r²SCAN": -2.61, "PBEsol": -2.8, "RPBE": -1.99}, {"member": "amorphous MoN", "note": "The mean activation energies are over only 1 of the 3 cells. The chain is one on which the added N atom itself travels. Trading places with the host's own N wasn't searched, and may be easier. Its record lists doubts.", "r²SCAN": -0.72, "PBEsol": -0.9, "RPBE": -0.12}, {"member": "amorphous Mo₂C", "note": "Its record lists doubts.", "r²SCAN": -1.21, "PBEsol": -1.48, "RPBE": -0.67}, {"member": "amorphous Ni₈₀P₂₀"}, {"member": "amorphous Ru₃₇Ta₃₇N₂₆", "note": "The chain is one on which the added N atom itself travels. Trading places with the host's own N wasn't searched, and may be easier. Its record lists doubts.", "r²SCAN": -1.27, "PBEsol": -1.38, "RPBE": -0.72}, {"member": "amorphous Ru₅₀Ta₅₀", "note": "Its record lists doubts.", "r²SCAN": -2.04, "PBEsol": -2.09, "RPBE": -1.42}, {"member": "amorphous Ru₇₀Ta₃₀", "note": "Its record lists doubts.", "r²SCAN": -1.14, "PBEsol": -1.28, "RPBE": -0.61}, {"member": "amorphous Ru₇₂B₂₈", "note": "Its record lists doubts.", "r²SCAN": 0.27, "PBEsol": 0.0, "RPBE": 0.71}, {"member": "amorphous Ru₈₀P₂₀", "r²SCAN": 0.42, "PBEsol": 0.14}, {"member": "amorphous TaC", "note": "Its record lists doubts.", "r²SCAN": -1.94, "PBEsol": -2.07, "RPBE": -1.32}, {"member": "amorphous TaN", "note": "The chain is one on which the added N atom itself travels. Trading places with the host's own N wasn't searched, and may be easier. Its record lists doubts.", "r²SCAN": -1.87, "PBEsol": -1.94, "RPBE": -1.23}, {"member": "amorphous Ta₂N", "note": "The chain is one on which the added N atom itself travels. Trading places with the host's own N wasn't searched, and may be easier. Its record lists doubts.", "r²SCAN": -2.45, "PBEsol": -2.49, "RPBE": -1.76}, {"member": "amorphous Ta₃₆Si₁₄N₅₀", "note": "The chain is one on which the added N atom itself travels. Trading places with the host's own N wasn't searched, and may be easier. Its record lists doubts.", "r²SCAN": -1.8, "PBEsol": -1.68, "RPBE": -1.15}, {"member": "amorphous Ta₄N", "note": "The chain is one on which the added N atom itself travels. Trading places with the host's own N wasn't searched, and may be easier. Its record lists doubts.", "r²SCAN": -2.84, "PBEsol": -2.94, "RPBE": -2.16}, {"member": "amorphous Ta₄N₅", "note": "The chain is one on which the added N atom itself travels. Trading places with the host's own N wasn't searched, and may be easier. Its record lists doubts.", "r²SCAN": -1.82, "PBEsol": -1.88, "RPBE": -1.21}, {"member": "amorphous Ta₅₀C₂₅N₂₅", "note": "The mean activation energies are over only 2 of the 3 cells. The chain is one on which the added N atom itself travels. Trading places with the host's own N wasn't searched, and may be easier. Its record lists doubts.", "r²SCAN": -1.93, "PBEsol": -2.07, "RPBE": -1.3}, {"member": "amorphous Ta₅₀N₃₂O₁₈", "note": "The chain is one on which the added N atom itself travels. Trading places with the host's own N wasn't searched, and may be easier. Its record lists doubts.", "r²SCAN": -2.39, "PBEsol": -2.35, "RPBE": -1.77}, {"member": "amorphous Ta₅₀Si₂₀N₃₀", "note": "The chain is one on which the added N atom itself travels. Trading places with the host's own N wasn't searched, and may be easier. Its record lists doubts.", "r²SCAN": -1.46, "PBEsol": -1.56, "RPBE": -0.9}, {"member": "amorphous Ta₇₅Si₂₅", "note": "Its record lists doubts.", "r²SCAN": -3.04, "PBEsol": -3.19, "RPBE": -2.39}, {"member": "amorphous TiN", "note": "The chain is one on which the added N atom itself travels. Trading places with the host's own N wasn't searched, and may be easier. Its record lists doubts.", "r²SCAN": -2.39, "PBEsol": -2.22, "RPBE": -1.63}, {"member": "amorphous TiSi", "note": "Its record lists doubts.", "r²SCAN": -2.25, "PBEsol": -2.41, "RPBE": -1.61}, {"member": "amorphous Ti₃₅Al₁₅N₅₀", "note": "The chain is one on which the added N atom itself travels. Trading places with the host's own N wasn't searched, and may be easier. Its record lists doubts.", "r²SCAN": -2.22, "PBEsol": -2.03, "RPBE": -1.5}, {"member": "amorphous Ti₃₅Si₂₂N₄₃", "note": "The chain is one on which the added N atom itself travels. Trading places with the host's own N wasn't searched, and may be easier. Its record lists doubts.", "r²SCAN": -2.07, "PBEsol": -1.97, "RPBE": -1.38}, {"member": "amorphous Ti₃₇Al₂₇C₃₆", "note": "Its record lists doubts.", "r²SCAN": -2.42, "PBEsol": -2.43, "RPBE": -1.7}, {"member": "amorphous Ti₄₂C₁₇N₄₁", "note": "The chain is one on which the added N atom itself travels. Trading places with the host's own N wasn't searched, and may be easier. Its record lists doubts.", "r²SCAN": -1.55, "PBEsol": -1.54, "RPBE": -0.84}, {"member": "amorphous Ti₄₂Si₈N₅₀", "note": "The chain is one on which the added N atom itself travels. Trading places with the host's own N wasn't searched, and may be easier. Its record lists doubts.", "r²SCAN": -2.34, "PBEsol": -2.22, "RPBE": -1.65}, {"member": "amorphous Ti₄₇N₃₃O₂₀", "note": "The mean activation energies are over only 2 of the 3 cells. The chain is one on which the added N atom itself travels. Trading places with the host's own N wasn't searched, and may be easier. Its record lists doubts.", "r²SCAN": -2.67, "PBEsol": -2.5, "RPBE": -1.64}, {"member": "amorphous WN", "note": "The mean activation energies are over only 2 of the 3 cells. The chain is one on which the added N atom itself travels. Trading places with the host's own N wasn't searched, and may be easier. Its record lists doubts.", "r²SCAN": -0.59, "PBEsol": -0.74, "RPBE": -0.08}, {"member": "amorphous WSi₂", "r²SCAN": -0.88, "PBEsol": -0.89, "RPBE": -0.31}, {"member": "amorphous W₂C", "note": "Its record lists doubts.", "r²SCAN": -1.19, "PBEsol": -1.32, "RPBE": -0.67}, {"member": "amorphous W₂N", "note": "The mean activation energies are over only 2 of the 3 cells. The chain is one on which the added N atom itself travels. Trading places with the host's own N wasn't searched, and may be easier. Its record lists doubts.", "r²SCAN": -1.4, "PBEsol": -1.68, "RPBE": -0.88}, {"member": "amorphous W₃₆Si₁₄N₅₀", "note": "The mean activation energies are over only 2 of the 3 cells. The chain is one on which the added N atom itself travels. Trading places with the host's own N wasn't searched, and may be easier. Its record lists doubts.", "r²SCAN": -1.56, "PBEsol": -1.5, "RPBE": -0.92}, {"member": "amorphous W₄N", "note": "The chain is one on which the added N atom itself travels. Trading places with the host's own N wasn't searched, and may be easier. Its record lists doubts.", "r²SCAN": -1.35, "PBEsol": -1.59, "RPBE": -0.85}, {"member": "amorphous W₆₄B₂₀N₁₆", "note": "The chain is one on which the added N atom itself travels. Trading places with the host's own N wasn't searched, and may be easier. Its record lists doubts.", "r²SCAN": -1.15, "PBEsol": -1.46, "RPBE": -0.69}]}, {"quantity": "the activation energy of permeation: the highest saddle on the lowest endless chain, from the element's gas (or diamond, or α-boron), in eV", "methods_and_checks": [{"for": ["amorphous Al₆₀Ti₄₀", "amorphous Ir₄₅Ta₅₅", "amorphous MoN", "amorphous Mo₂C", "amorphous Ru₃₇Ta₃₇N₂₆", "amorphous Ru₅₀Ta₅₀", "amorphous Ru₇₀Ta₃₀", "amorphous Ru₇₂B₂₈", "amorphous Ru₈₀P₂₀", "amorphous TaC", "amorphous TaN", "amorphous Ta₂N", "amorphous Ta₃₆Si₁₄N₅₀", "amorphous Ta₄N", "amorphous Ta₄N₅", "amorphous Ta₅₀C₂₅N₂₅", "amorphous Ta₅₀N₃₂O₁₈", "amorphous Ta₅₀Si₂₀N₃₀", "amorphous Ta₇₅Si₂₅", "amorphous TiN", "amorphous TiSi", "amorphous Ti₃₅Al₁₅N₅₀", "amorphous Ti₃₅Si₂₂N₄₃", "amorphous Ti₃₇Al₂₇C₃₆", "amorphous Ti₄₂C₁₇N₄₁", "amorphous Ti₄₂Si₈N₅₀", "amorphous Ti₄₇N₃₃O₂₀", "amorphous WN", "amorphous WSi₂", "amorphous W₂C", "amorphous W₂N", "amorphous W₃₆Si₁₄N₅₀", "amorphous W₄N", "amorphous W₆₄B₂₀N₁₆"], "about": "Plane-wave PAW DFT in VASP 6.6.1, as means over periodic cells of 100 to 120 atoms that learned potentials quenched. The learned potential PET-MAD-S 1.6 mapped the guest's sites and hops. r²SCAN chose among them, and relaxed the lowest site and the highest saddle. PBEsol and RPBE are single points on those structures, scaled to their own volumes of the host, and may themselves prefer others. No value includes vibrations, and the search can miss a lower site or chain. Between the cells of one glass, the activation energy of diffusion has a standard deviation of about 15%. The solution energy's is 0.06 eV for H in alloys and 0.2 eV in nitrides and carbides (of a typical 0.4 eV), 0.2 to 0.3 eV for N, O and F (about 10%), 0.3 to 0.4 eV for B, C and Cl (35 to 50%), and 0.2, 0.45 and 0.7 eV for He, S and Ar (about 20%). Br's is 0.7 eV, as large as its typical value. A smaller difference between two hosts may be chance. This sort of case hasn't been checked against measurements. For H in metallic glasses, the same calculation mostly gave barriers that were too high, by 30 to 80%, and too low a D."}, {"for": ["amorphous Co₂₀Fe₆₀B₂₀", "amorphous Co₅₀Ti₅₀", "amorphous Co₅₅W₄₅", "amorphous Co₆₉W₁₄P₁₇"], "about": "Plane-wave PAW DFT in VASP 6.6.1, as means over periodic cells of 100 to 120 atoms that learned potentials quenched. The learned potential PET-OMat-S 1.0 mapped the guest's sites and hops. PBEsol chose among them, and relaxed the lowest site and the highest saddle. r²SCAN and RPBE are single points on those structures, scaled to their own volumes of the host, and may themselves prefer others. r²SCAN overstates this host's moments. No value includes vibrations, and the search can miss a lower site or chain. Between the cells of one glass, the activation energy of diffusion has a standard deviation of about 15%. The solution energy's is 0.06 eV for H in alloys and 0.2 eV in nitrides and carbides (of a typical 0.4 eV), 0.2 to 0.3 eV for N, O and F (about 10%), 0.3 to 0.4 eV for B, C and Cl (35 to 50%), and 0.2, 0.45 and 0.7 eV for He, S and Ar (about 20%). Br's is 0.7 eV, as large as its typical value. A smaller difference between two hosts may be chance. This sort of case hasn't been checked against measurements. For H in metallic glasses, the same calculation mostly gave barriers that were too high, by 30 to 80%, and too low a D."}, {"for": ["amorphous Ni₈₀P₂₀"], "about": "Plane-wave PAW DFT in VASP 6.6.1, as means over periodic cells of 100 to 120 atoms that learned potentials quenched. The learned potential PET-MAD-S 1.6 mapped the guest's sites and hops. PBEsol chose among them, and relaxed the lowest site and the highest saddle. r²SCAN and RPBE are single points on those structures, scaled to their own volumes of the host, and may themselves prefer others. r²SCAN overstates this host's moments. No value includes vibrations, and the search can miss a lower site or chain. Between the cells of one glass, the activation energy of diffusion has a standard deviation of about 15%. The solution energy's is 0.06 eV for H in alloys and 0.2 eV in nitrides and carbides (of a typical 0.4 eV), 0.2 to 0.3 eV for N, O and F (about 10%), 0.3 to 0.4 eV for B, C and Cl (35 to 50%), and 0.2, 0.45 and 0.7 eV for He, S and Ar (about 20%). Br's is 0.7 eV, as large as its typical value. A smaller difference between two hosts may be chance. This sort of case hasn't been checked against measurements. For H in metallic glasses, the same calculation mostly gave barriers that were too high, by 30 to 80%, and too low a D."}], "members": [{"member": "amorphous Al₆₀Ti₄₀", "r²SCAN": -1.0, "PBEsol": -1.11, "RPBE": -0.5}, {"member": "amorphous Co₂₀Fe₆₀B₂₀"}, {"member": "amorphous Co₅₀Ti₅₀"}, {"member": "amorphous Co₅₅W₄₅"}, {"member": "amorphous Co₆₉W₁₄P₁₇"}, {"member": "amorphous Ir₄₅Ta₅₅", "r²SCAN": 0.37, "PBEsol": 0.1, "RPBE": 0.77}, {"member": "amorphous MoN", "note": "The mean activation energies are over only 1 of the 3 cells. The chain is one on which the added N atom itself travels. Trading places with the host's own N wasn't searched, and may be easier. Its record lists doubts.", "r²SCAN": 1.8, "PBEsol": 1.69, "RPBE": 2.19}, {"member": "amorphous Mo₂C", "note": "Its record lists doubts.", "r²SCAN": 1.23, "PBEsol": 1.08, "RPBE": 1.59}, {"member": "amorphous Ni₈₀P₂₀"}, {"member": "amorphous Ru₃₇Ta₃₇N₂₆", "note": "The chain is one on which the added N atom itself travels. Trading places with the host's own N wasn't searched, and may be easier. Its record lists doubts.", "r²SCAN": 0.92, "PBEsol": 0.71, "RPBE": 1.29}, {"member": "amorphous Ru₅₀Ta₅₀", "note": "Its record lists doubts.", "r²SCAN": -0.22, "PBEsol": -0.36, "RPBE": 0.23}, {"member": "amorphous Ru₇₀Ta₃₀", "note": "Its record lists doubts.", "r²SCAN": 0.59, "PBEsol": 0.26, "RPBE": 0.96}, {"member": "amorphous Ru₇₂B₂₈", "note": "Its record lists doubts.", "r²SCAN": 1.95, "PBEsol": 1.62, "RPBE": 2.21}, {"member": "amorphous Ru₈₀P₂₀", "r²SCAN": 1.75, "PBEsol": 1.51, "RPBE": 2.01}, {"member": "amorphous TaC", "note": "Its record lists doubts.", "r²SCAN": 1.88, "PBEsol": 1.75, "RPBE": 2.17}, {"member": "amorphous TaN", "note": "The chain is one on which the added N atom itself travels. Trading places with the host's own N wasn't searched, and may be easier. Its record lists doubts.", "r²SCAN": 1.25, "PBEsol": 1.3, "RPBE": 1.63}, {"member": "amorphous Ta₂N", "note": "The chain is one on which the added N atom itself travels. Trading places with the host's own N wasn't searched, and may be easier. Its record lists doubts.", "r²SCAN": -0.29, "PBEsol": -0.38, "RPBE": 0.12}, {"member": "amorphous Ta₃₆Si₁₄N₅₀", "note": "The chain is one on which the added N atom itself travels. Trading places with the host's own N wasn't searched, and may be easier. Its record lists doubts.", "r²SCAN": 1.05, "PBEsol": 0.96, "RPBE": 1.47}, {"member": "amorphous Ta₄N", "note": "The chain is one on which the added N atom itself travels. Trading places with the host's own N wasn't searched, and may be easier. Its record lists doubts.", "r²SCAN": -0.67, "PBEsol": -0.78, "RPBE": -0.17}, {"member": "amorphous Ta₄N₅", "note": "The chain is one on which the added N atom itself travels. Trading places with the host's own N wasn't searched, and may be easier. Its record lists doubts.", "r²SCAN": 1.99, "PBEsol": 1.69, "RPBE": 2.24}, {"member": "amorphous Ta₅₀C₂₅N₂₅", "note": "The mean activation energies are over only 2 of the 3 cells. The chain is one on which the added N atom itself travels. Trading places with the host's own N wasn't searched, and may be easier. Its record lists doubts.", "r²SCAN": 1.43, "RPBE": 1.73}, {"member": "amorphous Ta₅₀N₃₂O₁₈", "note": "The chain is one on which the added N atom itself travels. Trading places with the host's own N wasn't searched, and may be easier. Its record lists doubts.", "r²SCAN": 0.29, "PBEsol": 0.12, "RPBE": 0.69}, {"member": "amorphous Ta₅₀Si₂₀N₃₀", "note": "The chain is one on which the added N atom itself travels. Trading places with the host's own N wasn't searched, and may be easier. Its record lists doubts.", "r²SCAN": 0.81, "PBEsol": 0.63}, {"member": "amorphous Ta₇₅Si₂₅", "note": "Its record lists doubts.", "r²SCAN": -0.48, "PBEsol": -0.62, "RPBE": -0.04}, {"member": "amorphous TiN", "note": "The chain is one on which the added N atom itself travels. Trading places with the host's own N wasn't searched, and may be easier. Its record lists doubts.", "r²SCAN": 1.25, "PBEsol": 1.06, "RPBE": 1.64}, {"member": "amorphous TiSi", "note": "Its record lists doubts.", "r²SCAN": 0.12, "PBEsol": -0.09, "RPBE": 0.54}, {"member": "amorphous Ti₃₅Al₁₅N₅₀", "note": "The chain is one on which the added N atom itself travels. Trading places with the host's own N wasn't searched, and may be easier. Its record lists doubts.", "r²SCAN": 1.14, "PBEsol": 1.36, "RPBE": 1.64}, {"member": "amorphous Ti₃₅Si₂₂N₄₃", "note": "The chain is one on which the added N atom itself travels. Trading places with the host's own N wasn't searched, and may be easier. Its record lists doubts.", "r²SCAN": 0.46, "PBEsol": 0.29, "RPBE": 0.87}, {"member": "amorphous Ti₃₇Al₂₇C₃₆", "note": "Its record lists doubts.", "r²SCAN": -0.61, "PBEsol": -0.57, "RPBE": -0.05}, {"member": "amorphous Ti₄₂C₁₇N₄₁", "note": "The chain is one on which the added N atom itself travels. Trading places with the host's own N wasn't searched, and may be easier. Its record lists doubts.", "r²SCAN": 1.95, "PBEsol": 1.69, "RPBE": 2.37}, {"member": "amorphous Ti₄₂Si₈N₅₀", "note": "The chain is one on which the added N atom itself travels. Trading places with the host's own N wasn't searched, and may be easier. Its record lists doubts.", "PBEsol": 0.88, "RPBE": 1.41}, {"member": "amorphous Ti₄₇N₃₃O₂₀", "note": "The mean activation energies are over only 2 of the 3 cells. The chain is one on which the added N atom itself travels. Trading places with the host's own N wasn't searched, and may be easier. Its record lists doubts.", "PBEsol": 1.1, "RPBE": 1.44}, {"member": "amorphous WN", "note": "The mean activation energies are over only 2 of the 3 cells. The chain is one on which the added N atom itself travels. Trading places with the host's own N wasn't searched, and may be easier. Its record lists doubts.", "r²SCAN": 2.19, "PBEsol": 1.7, "RPBE": 2.46}, {"member": "amorphous WSi₂", "r²SCAN": 1.34, "RPBE": 1.62}, {"member": "amorphous W₂C", "note": "Its record lists doubts.", "r²SCAN": 1.52, "PBEsol": 1.2, "RPBE": 1.86}, {"member": "amorphous W₂N", "note": "The mean activation energies are over only 2 of the 3 cells. The chain is one on which the added N atom itself travels. Trading places with the host's own N wasn't searched, and may be easier. Its record lists doubts.", "PBEsol": 0.87, "RPBE": 1.49}, {"member": "amorphous W₃₆Si₁₄N₅₀", "note": "The mean activation energies are over only 2 of the 3 cells. The chain is one on which the added N atom itself travels. Trading places with the host's own N wasn't searched, and may be easier. Its record lists doubts.", "r²SCAN": 1.92, "PBEsol": 1.75, "RPBE": 2.13}, {"member": "amorphous W₄N", "note": "The chain is one on which the added N atom itself travels. Trading places with the host's own N wasn't searched, and may be easier. Its record lists doubts.", "PBEsol": 0.52, "RPBE": 1.13}, {"member": "amorphous W₆₄B₂₀N₁₆", "note": "The chain is one on which the added N atom itself travels. Trading places with the host's own N wasn't searched, and may be easier. Its record lists doubts.", "r²SCAN": 1.32, "PBEsol": 1.0, "RPBE": 1.61}]}, {"quantity": "the activation energy of diffusion: the highest saddle on the lowest endless chain, over the lowest site, in eV", "methods_and_checks": [{"for": ["amorphous Al₆₀Ti₄₀", "amorphous Ir₄₅Ta₅₅", "amorphous MoN", "amorphous Mo₂C", "amorphous Ru₃₇Ta₃₇N₂₆", "amorphous Ru₅₀Ta₅₀", "amorphous Ru₇₀Ta₃₀", "amorphous Ru₇₂B₂₈", "amorphous Ru₈₀P₂₀", "amorphous TaC", "amorphous TaN", "amorphous Ta₂N", "amorphous Ta₃₆Si₁₄N₅₀", "amorphous Ta₄N", "amorphous Ta₄N₅", "amorphous Ta₅₀C₂₅N₂₅", "amorphous Ta₅₀N₃₂O₁₈", "amorphous Ta₅₀Si₂₀N₃₀", "amorphous Ta₇₅Si₂₅", "amorphous TiN", "amorphous TiSi", "amorphous Ti₃₅Al₁₅N₅₀", "amorphous Ti₃₅Si₂₂N₄₃", "amorphous Ti₃₇Al₂₇C₃₆", "amorphous Ti₄₂C₁₇N₄₁", "amorphous Ti₄₂Si₈N₅₀", "amorphous Ti₄₇N₃₃O₂₀", "amorphous WN", "amorphous WSi₂", "amorphous W₂C", "amorphous W₂N", "amorphous W₃₆Si₁₄N₅₀", "amorphous W₄N", "amorphous W₆₄B₂₀N₁₆"], "about": "Plane-wave PAW DFT in VASP 6.6.1, as means over periodic cells of 100 to 120 atoms that learned potentials quenched. The learned potential PET-MAD-S 1.6 mapped the guest's sites and hops. r²SCAN chose among them, and relaxed the lowest site and the highest saddle. PBEsol and RPBE are single points on those structures, scaled to their own volumes of the host, and may themselves prefer others. No value includes vibrations, and the search can miss a lower site or chain. Between the cells of one glass, the activation energy of diffusion has a standard deviation of about 15%. The solution energy's is 0.06 eV for H in alloys and 0.2 eV in nitrides and carbides (of a typical 0.4 eV), 0.2 to 0.3 eV for N, O and F (about 10%), 0.3 to 0.4 eV for B, C and Cl (35 to 50%), and 0.2, 0.45 and 0.7 eV for He, S and Ar (about 20%). Br's is 0.7 eV, as large as its typical value. A smaller difference between two hosts may be chance. This sort of case hasn't been checked against measurements. For H in metallic glasses, the same calculation mostly gave barriers that were too high, by 30 to 80%, and too low a D."}, {"for": ["amorphous Co₂₀Fe₆₀B₂₀", "amorphous Co₅₀Ti₅₀", "amorphous Co₅₅W₄₅", "amorphous Co₆₉W₁₄P₁₇"], "about": "Plane-wave PAW DFT in VASP 6.6.1, as means over periodic cells of 100 to 120 atoms that learned potentials quenched. The learned potential PET-OMat-S 1.0 mapped the guest's sites and hops. PBEsol chose among them, and relaxed the lowest site and the highest saddle. r²SCAN and RPBE are single points on those structures, scaled to their own volumes of the host, and may themselves prefer others. r²SCAN overstates this host's moments. No value includes vibrations, and the search can miss a lower site or chain. Between the cells of one glass, the activation energy of diffusion has a standard deviation of about 15%. The solution energy's is 0.06 eV for H in alloys and 0.2 eV in nitrides and carbides (of a typical 0.4 eV), 0.2 to 0.3 eV for N, O and F (about 10%), 0.3 to 0.4 eV for B, C and Cl (35 to 50%), and 0.2, 0.45 and 0.7 eV for He, S and Ar (about 20%). Br's is 0.7 eV, as large as its typical value. A smaller difference between two hosts may be chance. This sort of case hasn't been checked against measurements. For H in metallic glasses, the same calculation mostly gave barriers that were too high, by 30 to 80%, and too low a D."}, {"for": ["amorphous Ni₈₀P₂₀"], "about": "Plane-wave PAW DFT in VASP 6.6.1, as means over periodic cells of 100 to 120 atoms that learned potentials quenched. The learned potential PET-MAD-S 1.6 mapped the guest's sites and hops. PBEsol chose among them, and relaxed the lowest site and the highest saddle. r²SCAN and RPBE are single points on those structures, scaled to their own volumes of the host, and may themselves prefer others. r²SCAN overstates this host's moments. No value includes vibrations, and the search can miss a lower site or chain. Between the cells of one glass, the activation energy of diffusion has a standard deviation of about 15%. The solution energy's is 0.06 eV for H in alloys and 0.2 eV in nitrides and carbides (of a typical 0.4 eV), 0.2 to 0.3 eV for N, O and F (about 10%), 0.3 to 0.4 eV for B, C and Cl (35 to 50%), and 0.2, 0.45 and 0.7 eV for He, S and Ar (about 20%). Br's is 0.7 eV, as large as its typical value. A smaller difference between two hosts may be chance. This sort of case hasn't been checked against measurements. For H in metallic glasses, the same calculation mostly gave barriers that were too high, by 30 to 80%, and too low a D."}], "members": [{"member": "amorphous Al₆₀Ti₄₀", "r²SCAN": 1.96, "PBEsol": 2.0, "RPBE": 1.81}, {"member": "amorphous Co₂₀Fe₆₀B₂₀"}, {"member": "amorphous Co₅₀Ti₅₀"}, {"member": "amorphous Co₅₅W₄₅"}, {"member": "amorphous Co₆₉W₁₄P₁₇"}, {"member": "amorphous Ir₄₅Ta₅₅", "r²SCAN": 2.98, "PBEsol": 2.9, "RPBE": 2.76}, {"member": "amorphous MoN", "note": "The mean activation energies are over only 1 of the 3 cells. The chain is one on which the added N atom itself travels. Trading places with the host's own N wasn't searched, and may be easier. Its record lists doubts.", "r²SCAN": 2.5, "PBEsol": 2.64, "RPBE": 2.3}, {"member": "amorphous Mo₂C", "note": "Its record lists doubts.", "r²SCAN": 2.44, "PBEsol": 2.55, "RPBE": 2.26}, {"member": "amorphous Ni₈₀P₂₀"}, {"member": "amorphous Ru₃₇Ta₃₇N₂₆", "note": "The chain is one on which the added N atom itself travels. Trading places with the host's own N wasn't searched, and may be easier. Its record lists doubts.", "r²SCAN": 2.19, "PBEsol": 2.1, "RPBE": 2.01}, {"member": "amorphous Ru₅₀Ta₅₀", "note": "Its record lists doubts.", "r²SCAN": 1.82, "PBEsol": 1.73, "RPBE": 1.65}, {"member": "amorphous Ru₇₀Ta₃₀", "note": "Its record lists doubts.", "r²SCAN": 1.73, "PBEsol": 1.54, "RPBE": 1.57}, {"member": "amorphous Ru₇₂B₂₈", "note": "Its record lists doubts.", "r²SCAN": 1.68, "PBEsol": 1.62, "RPBE": 1.51}, {"member": "amorphous Ru₈₀P₂₀", "r²SCAN": 1.33, "PBEsol": 1.37, "RPBE": 1.19}, {"member": "amorphous TaC", "note": "Its record lists doubts.", "r²SCAN": 3.82, "PBEsol": 3.83, "RPBE": 3.49}, {"member": "amorphous TaN", "note": "The chain is one on which the added N atom itself travels. Trading places with the host's own N wasn't searched, and may be easier. Its record lists doubts.", "r²SCAN": 3.12, "PBEsol": 3.24, "RPBE": 2.86}, {"member": "amorphous Ta₂N", "note": "The chain is one on which the added N atom itself travels. Trading places with the host's own N wasn't searched, and may be easier. Its record lists doubts.", "r²SCAN": 2.16, "PBEsol": 2.11, "RPBE": 1.88}, {"member": "amorphous Ta₃₆Si₁₄N₅₀", "note": "The chain is one on which the added N atom itself travels. Trading places with the host's own N wasn't searched, and may be easier. Its record lists doubts.", "r²SCAN": 2.86, "PBEsol": 2.65, "RPBE": 2.61}, {"member": "amorphous Ta₄N", "note": "The chain is one on which the added N atom itself travels. Trading places with the host's own N wasn't searched, and may be easier. Its record lists doubts.", "r²SCAN": 2.17, "PBEsol": 2.17, "RPBE": 1.99}, {"member": "amorphous Ta₄N₅", "note": "The chain is one on which the added N atom itself travels. Trading places with the host's own N wasn't searched, and may be easier. Its record lists doubts.", "r²SCAN": 3.82, "PBEsol": 3.58, "RPBE": 3.45}, {"member": "amorphous Ta₅₀C₂₅N₂₅", "note": "The mean activation energies are over only 2 of the 3 cells. The chain is one on which the added N atom itself travels. Trading places with the host's own N wasn't searched, and may be easier. Its record lists doubts.", "r²SCAN": 3.38, "PBEsol": 3.27, "RPBE": 3.06}, {"member": "amorphous Ta₅₀N₃₂O₁₈", "note": "The chain is one on which the added N atom itself travels. Trading places with the host's own N wasn't searched, and may be easier. Its record lists doubts.", "r²SCAN": 2.69, "PBEsol": 2.47, "RPBE": 2.46}, {"member": "amorphous Ta₅₀Si₂₀N₃₀", "note": "The chain is one on which the added N atom itself travels. Trading places with the host's own N wasn't searched, and may be easier. Its record lists doubts.", "r²SCAN": 2.27, "PBEsol": 2.19, "RPBE": 2.07}, {"member": "amorphous Ta₇₅Si₂₅", "note": "Its record lists doubts.", "r²SCAN": 2.56, "PBEsol": 2.57, "RPBE": 2.35}, {"member": "amorphous TiN", "note": "The chain is one on which the added N atom itself travels. Trading places with the host's own N wasn't searched, and may be easier. Its record lists doubts.", "r²SCAN": 3.64, "PBEsol": 3.28, "RPBE": 3.27}, {"member": "amorphous TiSi", "note": "Its record lists doubts.", "r²SCAN": 2.37, "PBEsol": 2.33, "RPBE": 2.15}, {"member": "amorphous Ti₃₅Al₁₅N₅₀", "note": "The chain is one on which the added N atom itself travels. Trading places with the host's own N wasn't searched, and may be easier. Its record lists doubts.", "r²SCAN": 3.36, "PBEsol": 3.4, "RPBE": 3.14}, {"member": "amorphous Ti₃₅Si₂₂N₄₃", "note": "The chain is one on which the added N atom itself travels. Trading places with the host's own N wasn't searched, and may be easier. Its record lists doubts.", "r²SCAN": 2.53, "PBEsol": 2.26, "RPBE": 2.25}, {"member": "amorphous Ti₃₇Al₂₇C₃₆", "note": "Its record lists doubts.", "r²SCAN": 1.81, "PBEsol": 1.86, "RPBE": 1.64}, {"member": "amorphous Ti₄₂C₁₇N₄₁", "note": "The chain is one on which the added N atom itself travels. Trading places with the host's own N wasn't searched, and may be easier. Its record lists doubts.", "r²SCAN": 3.5, "PBEsol": 3.23, "RPBE": 3.21}, {"member": "amorphous Ti₄₂Si₈N₅₀", "note": "The chain is one on which the added N atom itself travels. Trading places with the host's own N wasn't searched, and may be easier. Its record lists doubts.", "r²SCAN": 3.35, "PBEsol": 3.1, "RPBE": 3.07}, {"member": "amorphous Ti₄₇N₃₃O₂₀", "note": "The mean activation energies are over only 2 of the 3 cells. The chain is one on which the added N atom itself travels. Trading places with the host's own N wasn't searched, and may be easier. Its record lists doubts.", "r²SCAN": 3.83, "PBEsol": 3.69, "RPBE": 3.29}, {"member": "amorphous WN", "note": "The mean activation energies are over only 2 of the 3 cells. The chain is one on which the added N atom itself travels. Trading places with the host's own N wasn't searched, and may be easier. Its record lists doubts.", "r²SCAN": 2.76, "PBEsol": 2.37, "RPBE": 2.53}, {"member": "amorphous WSi₂", "r²SCAN": 2.23, "PBEsol": 1.93, "RPBE": 1.93}, {"member": "amorphous W₂C", "note": "Its record lists doubts.", "r²SCAN": 2.7, "PBEsol": 2.52, "RPBE": 2.53}, {"member": "amorphous W₂N", "note": "The mean activation energies are over only 2 of the 3 cells. The chain is one on which the added N atom itself travels. Trading places with the host's own N wasn't searched, and may be easier. Its record lists doubts.", "r²SCAN": 2.6, "PBEsol": 2.59, "RPBE": 2.4}, {"member": "amorphous W₃₆Si₁₄N₅₀", "note": "The mean activation energies are over only 2 of the 3 cells. The chain is one on which the added N atom itself travels. Trading places with the host's own N wasn't searched, and may be easier. Its record lists doubts.", "r²SCAN": 3.64, "PBEsol": 3.4, "RPBE": 3.16}, {"member": "amorphous W₄N", "note": "The chain is one on which the added N atom itself travels. Trading places with the host's own N wasn't searched, and may be easier. Its record lists doubts.", "r²SCAN": 2.17, "PBEsol": 2.11, "RPBE": 1.98}, {"member": "amorphous W₆₄B₂₀N₁₆", "note": "The chain is one on which the added N atom itself travels. Trading places with the host's own N wasn't searched, and may be easier. Its record lists doubts.", "r²SCAN": 2.47, "PBEsol": 2.46, "RPBE": 2.31}]}]}